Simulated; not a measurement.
{"property": "core-level binding energies and their shifts (XPS)", "surface": "amorphous SiO₂ with 4.1 OH per nm²", "species": "HfCl4 (hafnium tetrachloride), adsorbed whole. Its Hf is bonded to 2 O of the surface. It accepts 1 hydrogen bond.", "structure_from": "r²SCAN+rVV10 in our DFT code relaxed it, after a search with a learned potential. It's the lowest structure found in which the adsorbate stays whole, and its reactions, which may lead lower, weren't searched for. In that functional it lies at -1.33 eV from the clean slab and the free adsorbate.", "series": ["Core levels after adsorption of compounds of Hf on amorphous SiO₂ with 4.1 OH per nm², changing the ligands", "Core levels after adsorption of the compounds MCl4 on amorphous SiO₂ with 4.1 OH per nm², changing the central atom M", "Core levels after adsorption of HfCl4 on hydroxylated amorphous oxides, changing the oxide", "Core levels after adsorption of HfCl4 on hydroxylated SiO₂, changing its form and face", "Core levels after adsorption of HfCl4 on the metals, nitrides and oxides that meet in selective deposition, changing the surface", "Core levels after adsorption of HfCl4 on amorphous SiO₂, changing how the surface is ended"], "slab": "The slab was cut from a glass that the learned potential PET-MAD-S 1.6 quenched from the melt, and that r²SCAN+rVV10 relaxed to zero stress. Its lower part is held, and the cut bonds there are capped with H or OH. That potential chose which silanols to condense, and annealed the top, and r²SCAN+rVV10 then chose among several forms. Here its cell has 60 O, 29 Si, 12 H, Hf and 4 Cl in all, on 1.45 nm², which makes 0.69 of the added species per nm². This is one patch of 1.5 nm² of one glass, whose sites differ from each other and from other patches'. It has strained small rings, and hollows about 5 Å deep. The clean face is metastable, as a rearranged form of a slab of 101 atoms lies about 1.6 eV lower in r²SCAN+rVV10.", "definition": "A binding energy is the energy that takes one electron out of that atom's core shell, with the other electrons relaxed and the nuclei held, as in the main line of an X-ray photoelectron spectrum (XPS). It counts from the clean face's vacuum level, with the substrate's own lines held where they are on the clean face, as spectra are aligned in practice. A measured spectrum counts from the sample's Fermi level, and so lies several eV lower, so it's the distances between the lines here, the substrate's included, that compare with one. A shift is this line less the other, so that a positive one is a higher binding energy. Its initial-state part is the change in the depth of the shell's Kohn–Sham level without a hole, and its final-state part is the rest, which is negative where the hole is better screened. Satellites, multiplets and vibrations are left out.", "method": "Plane-wave PAW DFT in VASP 6.6.1, in r²SCAN, HSE06 and PBEsol, all on that one structure, with a cutoff of 450 eV, real-space projectors, Gaussian smearing of 0.05 eV, the Γ point, and the Coulomb kernel cut off across the vacuum. The PAW files are O, Si_GW, H, Hf_sv_GW and Cl_GW. Each energy is the difference of two self-consistent total energies, with and without the hole (ΔSCF). The hole is spherical and has no spin, and the rest of the core is frozen. The runs have no spin. The electron leaves the slab. Our own classical correction turns the thin slab, with a hole in every cell, into a thick solid with one hole. It treats the hole as a charge in a layered dielectric (after Komsa and Pasquarello, Phys. Rev. Lett. 110, 095505, 2013), whose permittivity is the slab's own answer to a field in r²SCAN. With a hole the bands' fillings are held, with few or no empty bands, so VASP's warnings of too few bands and of their order are expected. The energy is minimised until a step gains under 3 meV, or for at most 16 steps (twice, if those still gain over 30), in PBEsol from the ground state's orbitals, and then in each other functional from the last one's. That aims at the state which grows out of the ground state, though where the hole pulls an empty level down, electrons can drift into it. Charges are Bader's, from critic2, and count the hole's own. They're only a rough guide to a shift, since a hole makes its atom's basin swell, and the border between two atoms of one element moves easily. So a species' gain of Bader electrons overstates what the hole draws from the slab, most of all where its atom is bonded to the surface. A bond here is a distance within about 0.4 Å of the sum of two covalent radii.", "scale": "The calculation gives only differences, so each functional is made to match one measured line of each element, which no shift depends on: Hf 4f7/2 at 14.2 eV from the Fermi level in hafnium (as given by the X-Ray Data Booklet), with HSE06 made to match r²SCAN on HfCl4 gas instead; Cl 2p3/2 at 207.39 eV in HCl gas (as given by Beach, 1985); O 1s at 539.9 eV in H2O gas (as given by Ozaki et al., 2016); Si 2p3/2 at 107.1 eV in SiH4 gas (our estimate from the 107.3 eV that Ozaki et al., 2016 give for Si 2p, which we take for the doublet's centre). ", "known_errors": "Our lab check was on OH, water and small molecules on oxides, half of them on TiO₂. r²SCAN missed 14 measured shifts between two lines of one element in one sample by 0.30 eV on average, or 11% of their mean size (HSE06 by 0.31 eV and PBEsol by 0.29 eV), and by 1.1 at most, and had the right sign in 14 of the 14 of 0.2 eV or more. It missed 4 distances between lines of unlike elements by 0.34 eV on average, or 0.16% (HSE06 by 0.26 eV and PBEsol by 0.53 eV), and by 0.5 at most. That met our own marks. It had no case like this one, with such a species on this sort of substrate, so these values' errors may be larger. A transition metal's own line in a compound is less sure: r²SCAN missed 6 measured shifts of Ti, Cr, Fe and Co between gases by 0.45 eV on average, or 18% (HSE06 by 0.30 eV). The scale of Hf is set in a metallic crystal, and carries over to other materials less well. On such scales r²SCAN's binding energies of gases were off from measurements by -0.1 to +0.1 eV for Sn, -1.2 to -0.3 eV for Ti, -1.1 to -0.3 eV for Cr, +0.3 to +0.4 eV for Fe and +0.2 to +0.9 eV for Co (at most 0.3%), and no other element was tested. A distance between such a line and another element's has that error too, and shifts between like compounds should be surer. On the molecules by which we chose the PAW files, r²SCAN's shifts differed on average from those of all-electron PySCF, whose whole core relaxes, by 0.04 eV for Hf (2%; 3 molecules; 0.25 eV in the final-state part alone), 0.09 eV for Cl (3%; 7 molecules; 0.03 eV in the final-state part alone), 0.03 eV for O (2%; 8 molecules; 0.05 eV in the final-state part alone) and 0.18 eV for Si (7%; 6 molecules; 0.11 eV in the final-state part alone). In tests on a few insulators and semiconductors, a line moved by 0.03 eV on average and 0.16 at most with the holes twice as far apart, at the same coverage (21 holes, in PBEsol); by 0.03 eV on average and 0.10 at most with a thicker slab (9 holes, in PBEsol); by 0.01 eV on average and 0.08 at most with a finer k-mesh (15 holes, in PBEsol); by 0.03 eV on average and 0.13 at most with a cutoff of 600 eV and exact projectors (9 holes, in r²SCAN). Between our thin slabs of one compound, the distance of the substrate's own lines from each other varies by up to about 0.4 eV (0.7 in SrTiO₃). No shift of a surface species from a free molecule was checked against measurements, and such a one also has the error of the face's vacuum level. The lines are for this coverage, and include the field of the species in the other cells. In three PBEsol tests outside metals, a quarter of the coverage moved a line by 0.14 to 0.37 eV, or 14 to 27% of the species' change to the vacuum level. A line also depends on its structure: bonds 0.02 Å shorter moved one molecule's Hf 4f by 0.22 eV.", "substrate": {"about": "Its own lines are of a hole on one atom near the clean slab's middle, which is only 5 Å under its outermost atoms, moved by their initial-state shifts to the mean of that element's atoms there.", "binding_energy_eV": {"Si 2p3/2": {"r²SCAN": 108.86, "HSE06": 108.91, "PBEsol": 108.59}, "O 1s": {"r²SCAN": 538.2, "HSE06": 538.17, "PBEsol": 538.16}}, "standard_deviation_of_those_atoms'_levels_in_r²SCAN_eV": {"Si": 0.18, "O": 0.16}, "electronic_permittivity_in_the_slab's_middle_in_r²SCAN": 2.3, "change_of_the_vacuum_level_from_the_clean_face's_in_r²SCAN_eV": 0.83}, "lines": [{"line": "Hf 4f7/2", "atom": "Hf1", "which_is": "Hf in HfCl4, bonded to 4 Cl, and to 2 O of the surface", "atoms_like_it_with_itself": 1, "bond_lengths_ang": {"Cl": [2.31, 2.32, 2.42, 2.44], "surface O": [2.32, 2.34]}, "height_over_the_clean_face's_outermost_heavy_atom_ang": 0.7, "binding_energy_eV": {"r²SCAN": 22.99, "HSE06": 23.0, "PBEsol": 22.53}, "shifts": [{"from": "free HfCl4's Hf bonded to 4 Cl", "eV": {"r²SCAN": -1.27, "HSE06": -1.27, "PBEsol": -1.35}, "initial-state_part_in_r²SCAN_eV": -0.53, "final-state_part_in_r²SCAN_eV": -0.74}], "in_r²SCAN": {"bader_charge_without_and_with_the_hole_e": [2.44, 2.46], "species'_gain_of_bader_electrons_with_the_hole": 0.17, "correction_for_the_hole's_images_already_included_eV": 2.44}}, {"line": "Cl 2p3/2", "atom": "Cl2", "which_is": "Cl in HfCl4, bonded to Hf", "atoms_like_it_with_itself": 4, "bond_lengths_ang": {"Hf": [2.44]}, "hydrogen_bonds": ["accepted from O, 2.35 Å from the H"], "height_over_the_clean_face's_outermost_heavy_atom_ang": -0.1, "binding_energy_eV": {"r²SCAN": 204.17, "HSE06": 204.17, "PBEsol": 204.16}, "shifts": [{"from": "free HfCl4's Cl bonded to Hf", "eV": {"r²SCAN": -1.96, "HSE06": -1.98, "PBEsol": -1.97}, "initial-state_part_in_r²SCAN_eV": -1.16, "final-state_part_in_r²SCAN_eV": -0.8}], "in_r²SCAN": {"bader_charge_without_and_with_the_hole_e": [-0.66, 0.06], "species'_gain_of_bader_electrons_with_the_hole": 0.11, "range_of_the_like_atoms'_initial-state_shifts_from_this_one_eV": [-0.04, 0.11], "correction_for_the_hole's_images_already_included_eV": 2.37}}, {"line": "O 1s", "atom": "O3", "which_is": "surface O bonded to H and Si, and to Hf of the species", "atoms_like_it_with_itself": 2, "bond_lengths_ang": {"H": [0.97], "Si": [1.67], "species Hf": [2.34]}, "hydrogen_bonds": ["donated to O, 2.03 Å from the H"], "height_over_the_clean_face's_outermost_heavy_atom_ang": -1.3, "binding_energy_eV": {"r²SCAN": 539.11, "HSE06": 539.12, "PBEsol": 538.98}, "shifts": [{"from": "the substrate's own line", "eV": {"r²SCAN": 0.9, "HSE06": 0.95, "PBEsol": 0.81}, "initial-state_part_in_r²SCAN_eV": 0.89, "final-state_part_in_r²SCAN_eV": 0.01}], "in_r²SCAN": {"bader_charge_without_and_with_the_hole_e": [-1.49, -0.91], "range_of_the_like_atoms'_initial-state_shifts_from_this_one_eV": [0.0, 0.08], "correction_for_the_hole's_images_already_included_eV": 2.27}}], "agreement_of_the_functionals": {"shifts_whose_sign_they_agree_on": 3, "shifts_whose_sign_they_disagree_on": 0, "their_mean_span": "0.08 eV, or 6% of the shifts' mean size"}, "clean_face's_top_atoms'_binding_energies_in_r²SCAN_eV": ["O bonded to H and Si, 0.0 Å deep: 537.80", "O bonded to H and Si, 0.4 Å deep: 538.92", "O bonded to 2 Si, 2.8 Å deep: 538.15"], "structure": {"about": "In Å, with z along the outward normal. The atoms with lines are numbered, and the rest of the species and the slab's nearest atoms follow.", "cell_ang": [[12.048, 0.0, 0.0], [-0.184, 12.041, 0.0], [0.0, 0.0, 23.0]], "atoms": ["Hf1 0.00 0.00 0.00", "Cl2 -2.00 -1.17 -0.75", "O3 0.72 -1.11 -1.94", "Cl 0.75 -1.71 1.39", "Cl 2.16 1.09 -0.10", "Cl -1.09 1.52 1.37", "H 0.10 -0.75 -2.59", "Si 1.02 -2.74 -2.16", "O -0.26 1.39 -1.84", "H -0.74 -3.15 -0.88", "H 0.61 1.83 -1.90", "O 2.54 -2.98 -1.73", "O 0.76 -3.08 -3.72", "H 3.55 3.34 -0.32", "O 0.03 -3.62 -1.23", "O -0.86 -1.15 -4.34", "Si 0.41 -2.05 -4.91", "O -2.83 1.72 -1.90", "O 3.07 2.14 -3.01", "O 3.69 3.92 -1.08", "O 1.73 -1.15 -5.15", "Si 2.79 3.62 -2.39", "O 1.19 3.77 -2.12"]}, "run_times": ["the ground state of a slab in VASP, in PBEsol and then r²SCAN and then HSE06, with its answer to a field (106 atoms): 2,621 s on 16 vCPUs (Intel Xeon).", "a core hole of a slab in VASP, in PBEsol and then r²SCAN and then HSE06, 3 runs (106 atoms): 551 to 903 s each on 16 vCPUs (AMD EPYC, Intel Xeon)."]}